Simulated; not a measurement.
{"formula": "Li3MnTaO6", "space_group": "C2", "property": "relaxed structure and formation energy", "method": {"name": "r²SCAN+U (U = 1.7 eV on Mn)", "program": "dft", "known_error": "On oxides and halides with a U in our tests, it missed measured formation enthalpies by 0.03 eV per atom and volumes by 1% on average. Its competing phases and elements may have used any of our builds. Put on one zero, their energies agreed within 0.13 meV per atom in nine of ten, but about one magnetic run in fifty ended in another state."}, "notes": ["A learned potential took the relaxation's first steps, and DFT finished it. No distortion of lower symmetry was looked for, except any that an order of spins or orbitals brings, so the crystal may be unstable against one.", "The values with spin–orbit coupling rest on a further run, with no atom moved and the spins started along c. All the others leave it out.", "The hull is built from a list of measured and predicted phases of these elements, in the same method. Most of those were relaxed by a learned potential and then loosely by DFT, which in a few left the potential's cell as it was.", "The energies of the metals with a U, and of O₂, F₂ and Cl₂, each have a shift that is fitted to measured formation enthalpies.", "A label such as Li1 counts that element's sites, in the structure's order.", "The formation energy is relative to bcc Li, Mn's fitted energy, bcc Ta and O₂'s fitted energy.", "Our list of phases has no other structure of this formula, so none was compared.", "In our tests on oxides, the gap in r²SCAN with a U missed measured ones by 0.5 eV on average, and was about as often too wide as too narrow.", "r²SCAN+U can choose the wrong magnetic order, or give one to a crystal that really has none."], "caution": "Some of these results are doubtful; see the notes after them.", "values": {"formation_energy_eV_per_atom": -2.525, "energy_above_hull_meV_per_atom": 54, "band_gap_eV": 2.6, "gap_is_direct": false, "least_direct_gap_eV": 2.79, "density_g_per_cm3": 5.43, "volume_Å3_per_atom": 9.8, "magnetic_order": "ferromagnetic", "kind_of_order_is_decided_in_this_method": false, "net_moment_μB_per_formula_unit": 3.0, "formation_energy_with_spin_orbit_eV_per_atom": -2.524, "band_gap_with_spin_orbit_eV": 2.6, "dimensions_of_bonding": 3, "is_polar": true, "nearest_neighbours_Å": {"Mn–O": 1.89, "Li–O": 1.94, "Ta–O": 1.98}, "neighbours": {"Li1 and Li2": "6 O at 2.02 to 2.28 Å [LiO₆ octahedron, uneven bonds, angles 78 to 104°]", "Li3": "6 O (2 at 1.94, 2 at 2.00 and 2 at 2.50 Å) [LiO₆ octahedron, uneven bonds, angles 74 to 104°]", "Mn": "6 O (2 at 1.89, 2 at 1.91 and 2 at 1.95 Å) [MnO₆ octahedron, angles 84 to 99°]", "Ta": "6 O (4 at 1.98 and 2 at 1.99 Å) [TaO₆ octahedron, angles 80 to 99°]", "O1": "3 Li (1 at 1.94, 1 at 2.09 and 1 at 2.17 Å), 1 Mn at 1.95 Å and 1 Ta at 1.99 Å", "O2 and O3": "1 Mn at 1.89 to 1.91 Å, 1 Ta at 1.98 Å and 3 Li (2 at 2.00 to 2.21 and 1 at 2.28 to 2.50 Å)"}, "shortest_distances_of_other_pairs_Å": {"Li–Li": 2.68, "Li–Mn": 2.81, "Li–Ta": 2.93, "Mn–Ta": 2.94}, "lowest_mixture_of_other_formulas": [{"formula": "Li2MnO3", "space_group": "C2/m", "share_of_atoms": 0.545, "formation_energy_eV_per_atom": -2.198, "structure_is_from": "the Materials Project"}, {"formula": "LiTaO3", "space_group": "R3c", "share_of_atoms": 0.455, "formation_energy_eV_per_atom": -3.035, "structure_is_from": "the Materials Project"}], "energy_above_that_mixture_meV_per_atom": 54}, "structure": {"cell": {"a": 5.084, "b": 8.854, "c": 5.085, "beta": 109.55}, "sites": [["Li", "2a", 0, 0, 0], ["Li", "2a", 0, 0.303, 0], ["Li", "2a", 0, 0.6866, 0], ["Mn", "2b", 0, 0.8224, 0.5], ["Ta", "2b", 0, 0.4885, 0.5], ["O", "4c", 0.2011, 0.6587, 0.739], ["O", "4c", 0.2262, 0.8419, 0.2679], ["O", "4c", 0.2422, 0.4607, 0.2682]], "relaxed_in": "r²SCAN+U (U = 1.7 eV on Mn)", "before_relaxation": {"source": "a calculated one from the Open Quantum Materials Database", "space_group": "C2", "cell": {"a": 5.077, "b": 8.84, "c": 5.06, "beta": 109.43}, "sites": [["Li", "2a", 0, 0, 0], ["Li", "2a", 0, 0.2986, 0], ["Li", "2a", 0, 0.6779, 0], ["Mn", "2b", 0, 0.8198, 0.5], ["Ta", "2b", 0, 0.4858, 0.5], ["O", "4c", 0.2075, 0.6561, 0.7404], ["O", "4c", 0.229, 0.8366, 0.2652], ["O", "4c", 0.2429, 0.4615, 0.2639]]}}, "notes_on_the_results": {"notes": ["Through its 6 O, each Li shares edges with 6 Li, 2 Mn and 2 Ta, and corners with 2 Mn and 2 Ta. Through its 6 O, Mn shares edges with 6 Li and 3 Ta, and corners with 6 Li. Through its 6 O, Ta shares edges with 6 Li and 3 Mn, and corners with 6 Li.", "The magnetic order is undecided, since the lowest states are too close to rank with confidence.", "The gap depends on the order: in r²SCAN+U and on the same k-points, another state, with opposed spins and no net moment, has a gap that is 0.24 eV wider.", "Occupations of the d shells' natural orbitals, out of 1 for each spin, with U = 1.7 eV on Mn: Mn, majority 1.00 × 2, 0.99, 0.49 × 2 and minority 0.32 × 2, 0.13 × 2, 0.12.", "The band gap is indirect, from a point near k = (0.26, 1, −0.15) to a point near k = (0.69, 0, −0.33). Both edges of the gap belong to the majority spin. The least direct gap within one spin lies at a point near k = (0.69, 0, −0.33). Here k is in the reciprocal axes of the conventional cell."]}, "run_times": {"relaxation_and_ground_state": ["The learned potential PET-OMat, first guess at the structure, which DFT may not use (11 atoms): 7 s on 4 vCPUs (Intel Xeon).", "r²SCAN+U single point, 9 runs (spin-polarised): from 15 s (11 atoms, 100 k-points) to 36 s (22 atoms, 48 k-points, light settings) on 4 vCPUs (Intel Xeon), summing to 3.2 min.", "r²SCAN+U single point, 7 runs (spin-polarised): from 15 s (44 atoms, 24 k-points, light settings) to 87 s (44 atoms, 128 k-points) on 16 vCPUs (Intel Xeon), summing to 3.6 min.", "r²SCAN+U relaxation (11 atoms, 100 k-points, spin-polarised, 6 steps): 8 s on 16 vCPUs (AMD EPYC).", "r²SCAN+U single point (11 atoms, 100 k-points, light settings): 16 s on 4 vCPUs (Intel Xeon).", "r²SCAN+U single point with band energies, 3 runs (11 atoms, 8×8×8 k-mesh, spin-polarised): from 25 s (bands at 27 k-points) to 26 s (bands at 150 k-points) on 16 vCPUs (Intel Xeon), summing to 76 s.", "r²SCAN+U single point with band energies (11 atoms, 4×4×4 k-mesh, bands at 19 k-points, spin-polarised): 15 s on 4 vCPUs (Intel Xeon).", "r²SCAN+U+SOC single point with band energies (11 atoms, 4×4×4 k-mesh, bands at 19 k-points): 14 s on 16 vCPUs (Intel Xeon).", "Together these used 1.7 vCPU-hours."]}}